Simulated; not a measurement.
{"material": "amorphous Sc₀.₆Ga₀.₄O₁.₅ on monolayer WSe₂", "family": "amorphous insulators on monolayer channels", "design": {"channel": "WSe2", "host": "Sc", "guest": "Ga", "share": 0.4, "nitrogen": 0}, "what": "band alignment of amorphous Sc₀.₆Ga₀.₄O₁.₅ and monolayer WSe₂, as the mean of 16 stacks", "method": "A stack is periodic, with one perfect trigonal prismatic sheet of 12 formula units between the two faces of a film of the insulator. The film was melted and quenched alone by the learned potential PET-MAD, with every mass set to 25 u, and four hydrogens on each face, which extra anions balance (two H₂O in an oxide). Restraints kept it within 21 Å, the anions apart, and each hydrogen on an anion near its face. That potential, with D3's dispersion, laid the sheet on the film and set the stack's height. Then r²SCAN+rVV10 relaxed its atoms for up to about eight steps at Γ, and r²SCAN at one other k-point lined up the sheet and the film's middle by the potentials at their atoms. The insulator's edges are medians over 6 cells of the glass alone, which PET-MAD quenched and r²SCAN relaxed. They are from PBE0 with 1/ε∞ of exact exchange, in one snapshot of PET-MAD's zero-point and 300 K vibrations. The sheet is cut from the 2H crystal, as r²SCAN+rVV10 relaxes that. Its edges are the free sheet's in HSE06, each moved as spin–orbit coupling moves r²SCAN's. The code is our DFT code, but for the crystal, the spin–orbit shifts and the glass's ε∞, which are VASP's. The optical permittivity is from r²SCAN in VASP.", "check_against_measurements": {"summary": "This method failed its check, against 20 barriers for holes by photoemission on MoS₂ and WS₂ of one or more layers. A change of insulator was 1.31 eV off (root mean square), where 0.5 was allowed and predicting no change gives 1.28. The values were 1.0 eV off, and the worst, one each of TiO₂ and ZnO, 2.5 eV. Three changes of channel on silica were 0.95 eV off, against 0.57. Six conduction edges by internal photoemission were from 0.4 eV too low to 1.4 eV too high. These figures are from before hydrogen was tethered to the anions in the melt. The channel's gap, which the barrier for electrons subtracts, is unchecked, as are the density, the permittivity and the bonds.", "properties": {}}, "caveats": ["The barriers rest on the dipoles of the film's faces, which the potential and the assumed amount of hydrogen set, and the standard errors leave that out. The potential feels no long-range field, and nothing keeps a film unpolarised. So a stack's barriers are for the film's middle, between faces whose own can differ by 2 eV. An insulator that is grown on a sheet may meet it quite differently, and its screening of the sheet's gap isn't included.", "A stack has a gap if r²SCAN gives it over 0.3 eV at its one k-point. The others are averaged in, and the mean is unsound if they are the majority.", "By our own rule, a cell is partly crystallised if its cations' strongest Bragg peak is over half a perfect crystal's. Glassy ones have 0.15 to 0.4 of it, and some lie between.", "The hybrid's gaps of these glasses can miss those of real films by about 2 eV either way. Silica's is 9.9 eV against a measured 8.9 (Afanas'ev and Stesmans, 2000).", "The quick quench leaves defects in some films, such as molecules of water, or silicon with under four anions."], "percent_of_stacks_with_a_gap": 100.0, "channel_gap_ev": 1.763, "values": {"electron_barrier_ev": 1.123, "hole_barrier_ev": 2.538, "insulator_gap_ev": 5.424, "density_g_cm3": 4.08, "optical_permittivity": 3.762}, "standard_errors_of_sampling": {"electron_barrier_ev": 0.126, "hole_barrier_ev": 0.098, "insulator_gap_ev": 0.109, "density_g_cm3": 0.054, "optical_permittivity": 0.046}, "standard_deviation_between_stacks_ev": 0.322, "with_the_glass_edges_from": {"r2scan": {"electron_barrier_ev": 0.567, "hole_barrier_ev": 1.515}, "hse06": {"electron_barrier_ev": 0.92, "hole_barrier_ev": 2.216}, "dielectric_dependent_pbe0_at_rest": {"electron_barrier_ev": 1.341, "hole_barrier_ev": 2.71}}, "partly_crystallised_but_counted_with_the_rest": {"stacks": "0 of 16", "cells_of_the_glass": "0 of 6"}, "estimate_for_four_sheets": {"how": "No such stack was calculated. Four free sheets' edges are placed by the potentials at their outermost sheet's atoms, in the monolayer's line-up. They are from a 6×6 k-mesh, which can widen the gap by about 0.1 eV.", "electron_barrier_ev": 1.239, "hole_barrier_ev": 2.595, "channel_gap_ev": 1.59}, "definitions": "The barrier for holes is the channel's valence edge less the insulator's, and that for electrons is the insulator's conduction edge less the channel's. By our own rule, the glass's valence edge passes over one filled level for every 20 anions, which in oxides usually puts it 0.2 to 0.7 eV under the highest, and with nitrogen can put it further. Its conduction edge passes over up to as many empty levels that are spread over fewer than ten atoms.", "run_times": ["r²SCAN and HSE06 on the channel in our DFT code, 2 runs (3 to 12 atoms): 24 to 45 s each on 16 vCPUs (AMD EPYC, Intel Xeon).", "melt, quench and vibrations of the glass with PET-MAD, 6 runs (115 atoms): 1,354 to 2,599 s each on 4 vCPUs (AMD EPYC, Intel Xeon).", "r²SCAN relaxation of the glass in our DFT code, 6 runs (115 atoms): 100 to 635 s each on 16 vCPUs (AMD EPYC, Intel Xeon).", "levels of the glass in our DFT code, once with HSE06 and twice with dielectric-dependent PBE0, 6 runs (115 atoms): 388 to 642 s each on 16 vCPUs (AMD EPYC).", "melt and quench of the film with PET-MAD, 16 runs (142 atoms): 1,538 to 1,865 s each on 4 vCPUs (AMD EPYC, Intel Xeon).", "relaxation of the sheet on the film with PET-MAD and D3, 16 runs (178 atoms): 248 to 851 s each on 4 vCPUs (AMD EPYC, Intel Xeon).", "r²SCAN+rVV10 relaxation of the stack in our DFT code, 16 runs (178 atoms): 82 to 169 s each on 16 vCPUs (AMD EPYC, Intel Xeon)."]}